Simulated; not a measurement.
{"formula": "ZnGa4As4S", "space_group": "R3m", "property": "effective masses", "method": {"name": "r²SCAN without spin–orbit coupling or phonons, as the bare bands' conductivity masses, averaged over each edge's carriers at 300 K", "program": "The DFT code and BoltzTraP2 26.3.1", "known_error": "In our tests against HSE06 with spin–orbit coupling, r²SCAN's mean masses were 8% off for the electrons of 12 semiconductors and 13% off for the holes of nine, which were mostly too light."}, "notes": ["A carrier's mass is the harmonic mean over directions.", "The distance to the next band is the least at one k-point, among the states within 0.1 eV of the edge.", "Spin–orbit coupling splits a degenerate valence top, and can make the holes' density-of-states mass lighter."], "values": {"electron_mass_mₑ": 0.083, "electron_masses_by_direction_mₑ": {"in the ab plane": 0.079, "along c": 0.091}, "electron_density_of_states_mass_mₑ": 0.078, "effective_density_of_conduction_states_at_300_K_per_cm3": 5.4e+17, "conduction_bottom_at": "Γ", "distance_to_the_next_conduction_band_eV": 0.22, "hole_mass_mₑ": 0.56, "hole_masses_by_direction_mₑ": {"in the ab plane": 0.38, "along c": 9.2}, "hole_density_of_states_mass_mₑ": 1.3, "effective_density_of_valence_states_at_300_K_per_cm3": 3.5e+19, "valence_top_at": "Γ", "distance_to_the_next_valence_band_eV": 0.0}, "structure": {"cell": {"a": 3.977, "c": 48.605}, "sites": [["Zn", "3a", 0, 0, 0], ["Ga", "3a", 0, 0, 0.1994], ["Ga", "3a", 0, 0, 0.3978], ["Ga", "3a", 0, 0, 0.6003], ["Ga", "3a", 0, 0, 0.7985], ["As", "3a", 0, 0, 0.1486], ["As", "3a", 0, 0, 0.5495], ["As", "3a", 0, 0, 0.7477], ["As", "3a", 0, 0, 0.9505], ["S", "3a", 0, 0, 0.3501]], "relaxed_in": "r²SCAN", "starting_structure": "a calculated one, made by putting other elements into a structure from the Materials Project or the Crystallography Open Database and relaxing it with the learned potential PET-OMat"}, "ground_state": {"method": "r²SCAN", "program": "dft", "energy_above_hull_meV_per_atom": 22, "magnetic_order": "none"}, "notes_on_the_results": {"notes": ["Two bands meet at the valence top.", "The remaining notes are on the crystal's structure and ground state.", "At its size, the gap in r²SCAN is typically 20 to 40% too narrow, by our tests, and can be under half the real one."]}, "run_times": {"this_property": ["r²SCAN single point with band energies, 2 runs (10 atoms, 49 k-points): 6 s (bands at 1 k-point) and 32 s (bands at 30 k-points) on 4 vCPUs.", "r²SCAN single point with band energies, 5 runs (10 atoms, 49 k-points): from 20 s (bands at 188 k-points) to 29 s (bands at 320 k-points) on 16 vCPUs, summing to 2.0 min.", "BoltzTraP2, band interpolation and Boltzmann transport (10 atoms, 7 bands, 440 irreducible k-points): 14 s on 4 vCPUs (AMD EPYC).", "Together these used 35 vCPU-minutes."]}}